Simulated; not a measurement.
{"formula": "YAgIn3", "space_group": "I4mm", "property": "relaxed structure and formation energy", "method": {"name": "r²SCAN", "program": "dft", "known_error": "On alloys and other crystals with few anions or none in our tests, it missed measured formation enthalpies by 0.05 eV per atom and volumes by 1.5% on average. Its competing phases and elements may have used any of our builds. Put on one zero, their energies agreed within 0.13 meV per atom in nine of ten, but about one magnetic run in fifty ended in another state."}, "notes": ["A learned potential took the relaxation's first steps, and DFT finished it. No distortion of lower symmetry was looked for, except any that an order of spins or orbitals brings, so the crystal may be unstable against one.", "The hull is built from a list of measured and predicted phases of these elements, in the same method. Most of those were relaxed by a learned potential and then loosely by DFT, which in a few left the potential's cell as it was.", "In our tests the cohesive energies of 22 transition metals missed by 0.4 eV per atom on average, and a compound carries its elements' errors in proportion.", "The states at the Fermi level are averaged over about 0.1 eV.", "A label such as In1 counts that element's sites, in the structure's order.", "The formation energy is relative to hcp Y (ferromagnetic in r²SCAN, unlike the real metal; the moments lower that metal by about 40 meV per Y atom), fcc Ag and tetragonal In.", "Our list of phases has no other structure of this formula, so none was compared."], "values": {"formation_energy_eV_per_atom": -0.307, "energy_above_hull_meV_per_atom": 116, "cohesive_energy_eV_per_atom": 3.14, "band_gap_eV": 0.0, "states_at_fermi_level_per_eV_per_atom": 0.2, "unenhanced_sommerfeld_coefficient_mJ_per_K2_per_mol_of_atoms": 0.48, "density_g_per_cm3": 7.4, "volume_Å3_per_atom": 24.29, "magnetic_order": "none", "dimensions_of_bonding": 3, "is_polar": true, "nearest_neighbours_Å": {"Ag–In": 2.6, "Y–In": 3.39}, "neighbours": {"Y": "12 In (4 at 3.39, 4 at 3.70 and 4 at 3.92 Å) and 4 Ag at 3.39 Å", "Ag": "5 In (1 at 2.60 and 4 at 2.77 Å) and 4 Y at 3.39 Å", "In1": "1 Ag at 2.60 Å, 4 In at 2.94 Å and 4 Y at 3.39 Å", "In2": "2 Ag at 2.77 Å, 6 In (2 at 2.94 and 4 at 3.13 Å) and 4 Y (2 at 3.70 and 2 at 3.92 Å)"}, "lowest_mixture_of_other_formulas": [{"formula": "YIn3", "space_group": "Pm-3m", "share_of_atoms": 0.75, "formation_energy_eV_per_atom": -0.528, "structure_is_from": "the Materials Project"}, {"formula": "Ag7In", "space_group": "Fm-3m", "share_of_atoms": 0.2, "formation_energy_eV_per_atom": -0.032, "structure_is_from": "Alexandria"}, {"formula": "YAg2In", "space_group": "Fm-3m", "share_of_atoms": 0.05, "formation_energy_eV_per_atom": -0.41, "structure_is_from": "the Materials Project"}], "energy_above_that_mixture_meV_per_atom": 116}, "structure": {"cell": {"a": 4.426, "c": 12.4}, "sites": [["Y", "2a", 0, 0, 0], ["Ag", "2a", 0, 0, 0.3952], ["In", "2a", 0, 0, 0.6046], ["In", "4b", 0, 0.5, 0.2612]], "relaxed_in": "r²SCAN", "before_relaxation": {"source": "a guess, made by putting other elements into a known structure and scaling its cell", "space_group": "I4mm", "cell": {"a": 4.542, "c": 11.711}, "sites": [["Y", "2a", 0, 0, 0], ["Ag", "2a", 0, 0, 0.383], ["In", "2a", 0, 0, 0.604], ["In", "4b", 0, 0.5, 0.2559]]}}, "notes_on_the_results": {"notes": ["No lower state came from starting with parallel or opposed spins."]}, "run_times": {"relaxation_and_ground_state": ["The learned potential PET-MAD, first guess at the structure, which DFT may not use (5 atoms): 14 s on 4 vCPUs (AMD EPYC).", "r²SCAN single point, 9 runs: from 6 s (5 atoms, 288 k-points, light settings) to 23 s (10 atoms, 128 k-points, spin-polarised, light settings) on 4 vCPUs (AMD EPYC), summing to 1.9 min.", "r²SCAN single point (10 atoms, 144 k-points, spin-polarised, light settings): 14 s on 16 vCPUs (AMD EPYC).", "r²SCAN relaxation (5 atoms, 288 k-points, 5 steps): 16 s on 4 vCPUs (AMD EPYC).", "r²SCAN single point with band energies (5 atoms, 400 k-points, bands at 172 k-points): 23 s on 4 vCPUs (AMD EPYC).", "Together these used 15 vCPU-minutes."]}}